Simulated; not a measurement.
{"formula": "AgInTeSe", "space_group": "Cc", "property": "surface energy and band edges", "of": {"face": "(1 1 0)", "terminations": ["Ag, with Te at 0.71 Å beneath it as cut", "Te, with In at 0.82 Å beneath it as cut"]}, "method": {"name": "r²SCAN+rVV10 on a slab, with HSE06 for the band edges that are marked so", "program": "dft", "known_error": "In our tests on ten faces, ionisation energies were on average 0.4 eV off in HSE06 and 0.8 in r²SCAN, and up to 1.1 and 1.7 too low (MgO), and seven faces' affinities 0.3 and 0.4 eV off on average, and up to 0.9 and 1.2; the surface energy is untested."}, "notes": ["The cut breaks 4.6 Ag–Te (2.77 to 2.78 Å), 2.3 Ag–Se (2.63 Å) and 2.3 In–Te (2.79 Å) bonds per nm², for the two new faces together.", "The slab's two sides differ, so its energy and stress are their means, and any pair of numbers is in the order of the terminations.", "The slab is bare and stoichiometric. A learned potential (PET-OMat) chose its cut and starting positions, from which r²SCAN+rVV10 relaxed it, with its middle held. A reconstruction may have been missed.", "The remaining notes are on the crystal's structure and ground state.", "r²SCAN+rVV10 puts Cu's and Ag's filled d levels too high, so such a compound's gap is typically 0.6 to 1.1 eV too narrow, and can close.", "With spin–orbit coupling a gap in r²SCAN+rVV10 is usually too narrow, so it needn't be nearer the real one than the gap without."], "caution": "Some of these results are doubtful; see the notes after them.", "structure": {"cell": {"a": 8.888, "b": 8.899, "c": 7.527, "beta": 125.23}, "sites": [["Ag", "4a", 0, 0.1396, 0], ["In", "4a", 0.0198, 0.383, 0.4984], ["Te", "4a", 0.135, 0.1214, 0.7482], ["Se", "4a", 0.1362, 0.3796, 0.2495]], "relaxed_in": "r²SCAN+rVV10", "starting_structure": "a calculated one from the Open Quantum Materials Database", "slab": {"atoms": 32, "thickness_A": 22.5, "surface_cell": {"a": 6.29, "b": 7.53, "gamma": 114.1}}}, "values": {"mean_surface_energy_J_per_m2": 0.42, "ionisation_energy_eV": [5.32, 5.35], "electron_affinity_eV": [4.88, 4.91], "ionisation_energy_hse06_eV": [5.6, 5.65], "electron_affinity_hse06_eV": [4.68, 4.73], "mean_tensile_surface_stress_averaged_over_directions_N_per_m": 0.4, "outer_atoms_move_out_from_slab_middle_A": [{"Ag": -1.16}, {"Te": -0.05}]}, "ground_state": {"method": "r²SCAN+rVV10", "program": "dft", "energy_above_hull_meV_per_atom": 7, "magnetic_order": "none"}, "notes_on_the_results": {"notes": ["Relaxing moves Ag atoms by up to 1.4 Å, so the values are of a face that has rearranged, and may no longer end as it was cut.", "The values leave out spin–orbit coupling, which takes the crystal's gap from 0.44 to 0.34 eV, and can move both band edges.", "Another cut of this face gives 0.43 J/m², as the mean of its two sides."]}, "run_times": {"this_property": ["The learned potential PET-OMat, first guess at the structure, which DFT may not use (8 atoms): 16 s on 4 vCPUs (Intel Xeon).", "The learned potential PET-OMat, screening and relaxations of candidate slabs, 3 runs (at most 128 atoms): from 43 s (1 face) to 5.5 min (14 faces) on 16 vCPUs, summing to 7.1 min.", "r²SCAN+rVV10 relaxation in a fixed cell, 12 runs (cell with vacuum): from 31 s (24 atoms, 9 k-points, 5 steps) to 2.2 min (32 atoms, 12 k-points, 6 steps) on 16 vCPUs (Intel Xeon), summing to 11 min.", "r²SCAN+rVV10 single point, 22 runs (cell with vacuum): from 17 s (24 atoms, 9 k-points) to 89 s (32 atoms, 20 k-points) on 16 vCPUs (Intel Xeon), summing to 17 min.", "r²SCAN+rVV10 single point, 3 runs (8 atoms): from 21 s (128 k-points) to 44 s (120 k-points) on 4 vCPUs (Intel Xeon), summing to 94 s.", "r²SCAN+rVV10 single point with band energies, 6 runs (bands at 20 k-points, cell with vacuum): from 75 s (32 atoms, 20 k-points) to 2.5 min (40 atoms, 16 k-points) on 16 vCPUs (Intel Xeon), summing to 11 min.", "r²SCAN+rVV10 single point with band energies (8 atoms, 75 k-points, bands at 1 k-point): 22 s on 4 vCPUs (Intel Xeon).", "HSE06 single point with band energies (8 atoms, 75 k-points, bands at 1 k-point): 35 s on 16 vCPUs (Intel Xeon).", "HSE06 single point (8 atoms, 75 k-points): 1.8 min on 16 vCPUs (AMD EPYC).", "HSE06 single point, 6 runs (24 atoms, 9 k-points, cell with vacuum): 1.9 to 2.5 min each on 16 vCPUs (Intel Xeon), summing to 14 min.", "Together these used 17 vCPU-hours.", "These runs were for 6 cuts of its faces together."]}}